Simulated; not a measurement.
{"formula": "PbSmCuSe3", "space_group": "Cmcm", "property": "band gap", "method": {"name": "HSE06, without phonons or spin–orbit coupling, but for the values that name the coupling", "program": "our DFT code", "known_error": "In our tests on 56 compounds of Tl, Pb or Bi, HSE06 without spin–orbit coupling missed the measured gap by 0.5 eV on average, and was usually too wide."}, "notes": ["Real 4f levels can lie within the gap, and absorb light below it.", "In our tests on 16 gaps under 4 eV, HSE06 with the coupling was 0.2 eV narrower than measured on average, and it can be 1 eV narrower in an ionic crystal.", "Coordinates of k are in the reciprocal axes of the conventional cell.", "The remaining notes are on the crystal's structure and ground state.", "Sm is calculated as trivalent, with its 4f electrons held in the core, so their moment and levels are left out. Its PAW file is pslibrary's, regenerated with an added f projector that was set by agreement with VASP.", "Sm's empty 4f level may really lie below the conduction band, and narrow the gap.", "The ground state's values with spin–orbit coupling are our DFT code's without it, plus the changes that VASP finds in r²SCAN, since our DFT code can't add it with our PAW files that hold 4f electrons in the core."], "caution": "The crystal's structure or ground state is in some doubt; see the notes after the results.", "structure": {"cell": {"a": 4.07, "b": 13.465, "c": 10.732}, "sites": [["Pb", "4c", 0, 0.2428, 0.25], ["Sm", "4a", 0, 0, 0], ["Cu", "4c", 0, 0.5306, 0.25], ["Se", "4c", 0, 0.9206, 0.25], ["Se", "8f", 0, 0.3571, 0.571]], "relaxed_in": "r²SCAN+rVV10", "starting_structure": "a calculated one from the Open Quantum Materials Database"}, "values": {"band_gap_eV": 2.02, "gap_type": "indirect", "valence_top_at": "Γ", "conduction_bottom_at": "zone-boundary point k = (0, 1, 0)", "least_direct_gap_eV": 2.1, "least_direct_gap_at": "zone-boundary point k = (0, 1, 0)", "band_gap_with_spin_orbit_eV": 1.73, "least_direct_gap_with_spin_orbit_eV": 2.0}, "ground_state": {"method": "r²SCAN+rVV10", "program": "our DFT code", "energy_above_hull_meV_per_atom": 14, "band_gap_eV": 1.49, "band_gap_with_spin_orbit_eV": 1.2, "magnetic_order_without_4f_moments": "none"}, "notes_on_the_results": {"notes": ["The gap with spin–orbit coupling is HSE06's, less the 0.29 eV that the coupling takes from the gap in VASP's r²SCAN on this structure. That is only an estimate, and may be too wide, since VASP's band edges weren't searched for. The least direct gap with it is estimated in the same way. The coupling can't be added in our DFT code, since our PAW files with 4f electrons in the core are only scalar-relativistic.", "The remaining notes are on the crystal's structure and ground state.", "The ground state's band edges weren't searched for again with spin–orbit coupling, so its gap with that may be too wide."]}, "run_times": {"this_property": ["Our DFT code, HSE06 single point with band energies (12 atoms, 81 k-points, bands at 5 k-points): 6.1 min on 16 vCPUs (Intel Xeon)."]}}